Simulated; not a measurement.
{"material": "amorphous SiO₂/largely crystalline HfO₂ with an oxide layer of 50% Be and 50% Ce", "family": "dipole layers between amorphous silica and largely crystalline hafnia", "design": {"dopant": "Be", "codopant": "Ce", "share": 50}, "added_cations_1e14_per_cm2": {"Be": 3.63, "Ce": 3.63}, "method": "Learned potentials made this structure. NEP89 quenched the two films, and PET-MAD relaxed them, and then, with every mass set to 25 u, melted the middle of the stack at 5000 K, held it at 3200 K for 4.5 ps, cooled it to 1400 K in 9 ps and then to 100 K, and relaxed it. r²SCAN at 500 eV (PAW, Γ point, dipole correction) then relaxed it for up to 12 steps, towards 0.12 eV/Å. Atoms tagged 0 stayed where the potentials put them, and those tagged 2 moved as one body. The undoped stacks' and crystalline oxides' values were calculated beforehand in the DFT code, with the same PAW files. A threshold shift is the vacuum step of a blank, which is the same stack with a layer of HfO₂, less this stack's.", "check_against_measurements": "This method missed its check: for six elements, differences between mean shifts were 0.32 V off, where 0.25 was allowed and predicting no change gives 0.44. That supports a large change's direction, and not its size. The other quantities are unchecked. No measured shift was compared for Be. No measured shift was compared for Ce.", "limits": "There is no silicon channel, gate metal or fixed charge, and the layer was put at the interface by hand. The potentials have no explicit long-range electrostatics. PET-MAD's energies favour large dipoles more than r²SCAN's do, so it probably exaggerates differences between layers. The slab's free faces can set its gap. The melt's height is fixed by an assumed volume for each oxide, which the added thickness mostly repeats.", "note": "This is one small glass. Its step scatters from glass to glass by 0.6 to 1.2 V, depending on the layer, so only the mean of many is a prediction. A state's shares are as the DFT code divides it among the atoms, and another division would give other shares.", "zero_of_the_shifts": "The blank only adds HfO₂ to HfO₂, which should shift nothing, yet its vacuum step lies 0.26 ± 0.05 V from that of the stack with no layer, for an unknown cause. So the zero of these shifts is unsure by about that much, and those from the blank were mostly more negative than the measured ones.", "threshold_shift_of_all_cells_V": {"mean": -0.338, "standard_error": 0.061, "cells": 125, "mean_from_the_stack_with_no_layer": -0.088}, "r2SCAN": {"vacuum_step_hafnia_less_silica_eV": -0.54, "slab_gap_eV": 1.213, "highest_filled_state_shares": {"O": 0.93, "Si": 0.0, "Hf": 0.04, "Be": 0.01, "Ce": 0.02}, "lowest_empty_state_shares": {"O": 0.05, "Si": 0.0, "Hf": 0.0, "Be": 0.0, "Ce": 0.95}, "threshold_shift_V": -0.848, "largest_force_left_eV_per_angstrom": 0.102, "dopants": {"Be": {"effective_coordination_number": 3.19, "oxygen_bond_angstrom": 1.589, "share_of_its_oxygens_on_Si": 0.33, "share_of_its_oxygens_on_Hf": 0.75}, "Ce": {"effective_coordination_number": 4.83, "oxygen_bond_angstrom": 2.22, "share_of_its_oxygens_on_Si": 0.29, "share_of_its_oxygens_on_Hf": 0.81}}, "Si_O_Si_bridges": 41, "oxygens_on_one_Si": 14, "O_O_bonds": 0}, "structure_from_the_learned_potentials": {"cell_angstrom": [10.5, 10.5, 28.0], "elements": "O O O Si O O Si Si O O O O O O Si O O Si Si O O O Si O O Si Si Si Si O O O Si Si O O O O O O O O O Si O Si O O O O O O Si Si Si O Si O Si O Si O O Si O Si Si O O O O O O O Hf O O O Hf O O O Hf O O O O Hf Hf Hf O Hf Hf Hf O Hf Hf O Hf O Hf Hf O O O Hf Hf O O O O O Hf O O O Hf O O O Hf Hf O Hf O Hf Hf O O O O O O O O O Hf O O O O O O O O O O O Be Ce O Be O O Be Ce O O O Ce Ce Be O O", "tags": "00101011101100111000011000001111010101111000110011001100011111110000110021212221121112122211212111211121221221111212221222212111111222112222121211111111111111111111", "positions_angstrom": [[1.993, 1.491, 8.733], [4.124, 2.274, 7.336], [0.52, 5.958, 13.606], [9.264, 4.665, 5.812], [8.934, 9.107, 10.031], [5.684, 2.677, 5.304], [4.579, 9.856, 9.44], [6.629, 1.179, 10.687], [8.136, 1.063, 10.103], [8.797, 4.752, 7.366], [5.906, 6.388, 14.261], [1.143, 5.662, 9.365], [2.145, 7.383, 7.796], [10.11, 0.345, 8.488], [6.181, 4.063, 10.594], [0.709, 3.42, 10.661], [6.679, 4.633, 9.125], [0.971, 0.713, 7.725], [4.201, 2.12, 5.73], [4.209, 0.537, 5.368], [8.827, 8.846, 5.821], [6.492, 1.105, 12.331], [8.671, 10.395, 9.097], [0.707, 1.694, 6.442], [6.186, 9.282, 5.801], [2.077, 8.446, 6.563], [9.853, 7.606, 6.131], [4.667, 9.713, 6.189], [5.113, 0.718, 13.125], [4.739, 9.669, 12.717], [0.883, 8.206, 9.938], [7.259, 3.93, 11.8], [0.854, 7.152, 8.76], [9.597, 3.805, 11.078], [7.365, 2.613, 7.435], [5.004, 4.941, 11.216], [4.688, 10.034, 7.777], [3.451, 0.22, 10.192], [2.445, 5.11, 11.696], [3.878, 7.318, 12.727], [5.995, 10.372, 10.014], [10.065, 7.369, 7.757], [2.804, 2.816, 5.157], [7.881, 3.848, 8.353], [5.822, 2.496, 10.214], [9.352, 2.861, 14.106], [1.689, 9.894, 7.168], [1.978, 3.761, 7.434], [9.572, 2.938, 12.479], [4.477, 8.398, 10.228], [3.549, 8.567, 5.888], [7.71, 10.076, 7.824], [4.849, 8.252, 11.815], [1.855, 4.572, 10.33], [2.926, 2.761, 8.303], [8.186, 3.61, 5.138], [1.425, 3.113, 6.049], [6.355, 7.655, 11.978], [10.298, 8.91, 10.911], [8.361, 6.423, 13.427], [7.005, 7.311, 13.447], [9.464, 1.374, 14.72], [5.108, 0.858, 14.763], [9.815, 6.414, 12.676], [9.304, 6.249, 5.395], [7.235, 2.443, 5.813], [7.643, 9.903, 6.214], [7.726, 0.898, 5.522], [8.879, 3.495, 9.632], [3.072, 3.607, 9.674], [0.268, 4.088, 5.478], [0.856, 7.983, 5.58], [8.269, 4.842, 22.809], [9.632, 8.457, 19.197], [1.725, 3.089, 22.433], [3.889, 1.74, 12.793], [8.267, 1.343, 22.805], [0.254, 10.09, 21.048], [9.64, 8.34, 21.334], [1.797, 4.313, 17.634], [2.69, 4.3, 14.228], [0.252, 3.092, 21.046], [5.483, 7.58, 18.038], [9.997, 7.92, 12.125], [7.857, 3.495, 14.37], [2.976, 10.097, 20.85], [4.064, 8.37, 19.267], [1.726, 10.09, 22.435], [1.726, 6.589, 22.429], [6.976, 6.59, 22.437], [10.097, 10.35, 17.402], [3.087, 3.077, 18.553], [4.392, 8.342, 21.332], [2.955, 10.21, 18.717], [3.02, 8.342, 22.801], [8.207, 10.051, 18.655], [8.595, 6.733, 18.346], [3.702, 6.99, 16.971], [6.973, 3.09, 22.434], [5.881, 8.339, 16.293], [8.292, 2.867, 18.751], [8.463, 9.508, 15.507], [0.577, 1.341, 22.861], [9.168, 4.742, 19.069], [3.02, 4.84, 22.8], [9.64, 1.34, 21.334], [10.415, 4.492, 16.904], [5.829, 8.344, 22.862], [5.502, 3.089, 21.044], [4.285, 10.244, 17.21], [7.326, 0.156, 16.832], [2.105, 1.73, 15.79], [3.584, 2.537, 14.849], [2.978, 6.592, 20.846], [3.919, 4.805, 19.187], [5.504, 6.592, 21.047], [4.387, 1.34, 21.334], [0.579, 4.843, 22.859], [10.212, 9.316, 14.742], [8.228, 10.091, 20.85], [6.975, 10.09, 22.434], [9.638, 4.841, 21.334], [8.27, 8.34, 22.807], [4.055, 5.309, 12.889], [0.579, 8.338, 22.86], [0.847, 0.419, 14.881], [5.693, 1.28, 17.432], [8.615, 5.377, 16.508], [9.89, 2.672, 17.459], [7.286, 8.752, 14.119], [6.942, 1.219, 19.034], [8.226, 6.59, 20.851], [0.254, 6.59, 21.04], [5.828, 4.84, 22.858], [4.293, 1.427, 19.135], [9.475, 1.246, 19.302], [4.391, 4.84, 21.33], [5.826, 1.34, 22.86], [2.973, 3.086, 20.846], [3.019, 1.342, 22.809], [0.21, 6.379, 17.771], [8.224, 3.094, 20.85], [6.932, 3.062, 17.25], [5.506, 10.091, 21.041], [0.022, 3.812, 14.879], [1.63, 8.788, 18.245], [2.448, 9.552, 14.925], [6.63, 5.958, 17.951], [0.14, 9.034, 18.08], [1.995, 1.264, 11.36], [4.335, 2.838, 16.802], [0.115, 1.278, 18.105], [1.359, 1.403, 13.261], [1.691, 1.356, 18.556], [6.773, 3.633, 13.234], [4.208, 8.792, 15.223], [8.616, 8.143, 16.885], [9.643, 5.394, 11.398], [0.449, 10.316, 11.312], [6.654, 4.806, 15.931], [2.322, 6.533, 18.502], [1.155, 4.688, 14.08], [5.333, 3.846, 13.941], [7.033, 8.428, 18.965]]}, "structure_after_r2SCAN": {"cell_angstrom": [10.5, 10.5, 28.0], "elements": "O O O Si O O Si Si O O O O O O Si O O Si Si O O O Si O O Si Si Si Si O O O Si Si O O O O O O O O O Si O Si O O O O O O Si Si Si O Si O Si O Si O O Si O Si Si O O O O O O O Hf O O O Hf O O O Hf O O O O Hf Hf Hf O Hf Hf Hf O Hf Hf O Hf O Hf Hf O O O Hf Hf O O O O O Hf O O O Hf O O O Hf Hf O Hf O Hf Hf O O O O O O O O O Hf O O O O O O O O O O O Be Ce O Be O O Be Ce O O O Ce Ce Be O O", "tags": "00101011101100111000011000001111010101111000110011001100011111110000110021212221121112122211212111211121221221111212221222212111111222112222121211111111111111111111", "positions_angstrom": [[1.993, 1.491, 8.733], [4.124, 2.274, 7.336], [0.441, 5.895, 13.666], [9.264, 4.665, 5.812], [8.925, 9.13, 10.055], [5.684, 2.677, 5.304], [4.51, 9.824, 9.401], [6.572, 1.208, 10.59], [8.08, 1.067, 10.039], [8.797, 4.752, 7.366], [5.782, 6.295, 13.972], [1.105, 5.653, 9.344], [2.145, 7.383, 7.796], [10.11, 0.345, 8.488], [6.108, 4.057, 10.491], [0.734, 3.341, 10.561], [6.681, 4.658, 9.076], [0.971, 0.713, 7.725], [4.201, 2.12, 5.73], [4.209, 0.537, 5.368], [8.827, 8.846, 5.821], [6.479, 1.168, 12.246], [8.668, 10.391, 9.087], [0.707, 1.694, 6.442], [6.186, 9.282, 5.801], [2.077, 8.446, 6.563], [9.853, 7.606, 6.131], [4.667, 9.713, 6.189], [5.106, 0.634, 12.961], [4.834, 9.573, 12.538], [0.869, 8.23, 9.926], [7.191, 3.864, 11.663], [0.854, 7.152, 8.76], [9.629, 3.686, 10.977], [7.365, 2.613, 7.435], [4.922, 4.935, 11.091], [4.688, 10.034, 7.777], [3.308, 0.068, 10.166], [2.357, 5.083, 11.669], [3.818, 7.289, 12.565], [5.891, 10.38, 10.022], [10.065, 7.369, 7.757], [2.804, 2.816, 5.157], [7.881, 3.848, 8.353], [5.738, 2.494, 10.074], [9.274, 2.652, 13.867], [1.689, 9.894, 7.168], [1.978, 3.761, 7.434], [9.518, 2.672, 12.244], [4.45, 8.319, 10.06], [3.549, 8.567, 5.888], [7.71, 10.076, 7.824], [4.832, 8.151, 11.632], [1.838, 4.551, 10.279], [2.926, 2.761, 8.303], [8.186, 3.61, 5.138], [1.425, 3.113, 6.049], [6.308, 7.474, 11.709], [10.267, 8.851, 10.942], [8.26, 6.247, 13.29], [6.945, 7.177, 13.187], [9.36, 1.124, 14.399], [5.03, 0.813, 14.577], [9.77, 6.286, 12.66], [9.304, 6.249, 5.395], [7.235, 2.443, 5.813], [7.643, 9.903, 6.214], [7.726, 0.898, 5.522], [8.898, 3.431, 9.557], [3.085, 3.623, 9.65], [0.268, 4.088, 5.478], [0.856, 7.983, 5.58], [8.137, 4.755, 22.347], [9.544, 8.454, 18.741], [1.592, 3.002, 21.971], [3.866, 1.592, 12.519], [8.134, 1.256, 22.342], [0.121, 10.003, 20.586], [9.507, 8.252, 20.872], [1.637, 4.285, 17.21], [2.617, 4.208, 14.098], [0.119, 3.004, 20.584], [5.349, 7.516, 17.615], [9.924, 7.759, 12.04], [7.784, 3.262, 14.143], [2.844, 10.01, 20.388], [3.894, 8.264, 18.817], [1.593, 10.003, 21.973], [1.593, 6.502, 21.967], [6.844, 6.503, 21.975], [10.21, 10.363, 16.845], [2.912, 2.962, 18.078], [4.259, 8.255, 20.869], [2.8, 10.148, 18.29], [2.887, 8.255, 22.339], [8.031, 9.935, 18.204], [8.465, 6.705, 17.921], [3.604, 6.896, 16.507], [6.84, 3.002, 21.972], [5.788, 8.249, 15.88], [8.14, 2.716, 18.324], [8.426, 9.525, 15.061], [0.444, 1.254, 22.399], [9.044, 4.638, 18.577], [2.887, 4.752, 22.337], [9.507, 1.253, 20.872], [10.224, 4.456, 16.618], [5.696, 8.257, 22.399], [5.369, 3.002, 20.581], [4.195, 10.073, 16.832], [7.255, 0.141, 16.376], [2.072, 1.5, 15.862], [3.283, 2.324, 14.546], [2.846, 6.505, 20.383], [3.75, 4.721, 18.721], [5.372, 6.505, 20.585], [4.254, 1.252, 20.872], [0.446, 4.756, 22.397], [10.22, 9.137, 14.471], [8.095, 10.004, 20.388], [6.842, 10.003, 21.971], [9.505, 4.754, 20.872], [8.137, 8.253, 22.345], [4.026, 5.244, 12.797], [0.446, 8.25, 22.398], [0.761, 0.26, 14.847], [5.533, 1.18, 16.948], [8.492, 5.411, 16.089], [9.764, 2.585, 17.072], [7.279, 8.649, 13.741], [6.77, 1.098, 18.582], [8.094, 6.503, 20.389], [0.122, 6.503, 20.577], [5.695, 4.753, 22.396], [4.144, 1.339, 18.663], [9.319, 1.084, 18.83], [4.258, 4.753, 20.867], [5.693, 1.253, 22.398], [2.84, 2.999, 20.384], [2.886, 1.255, 22.347], [0.061, 6.358, 17.424], [8.091, 3.007, 20.387], [6.797, 2.991, 16.858], [5.373, 10.004, 20.579], [-0.078, 3.614, 14.603], [1.538, 8.707, 17.702], [2.421, 9.656, 14.37], [6.5, 5.897, 17.542], [0.043, 8.974, 17.576], [1.912, 1.19, 11.355], [4.221, 2.788, 16.404], [0.023, 1.225, 17.73], [1.516, 1.6, 13.389], [1.521, 1.296, 18.35], [6.687, 3.396, 13.032], [4.036, 8.617, 14.868], [8.506, 8.244, 16.555], [9.686, 5.233, 11.408], [0.4, 10.221, 11.508], [6.531, 4.703, 15.591], [2.2, 6.446, 18.088], [1.084, 4.558, 13.938], [5.266, 3.732, 13.701], [6.884, 8.333, 18.578]]}, "run_times": ["melt and quench of 2 cells with the learned potential PET-MAD, 64 runs (164 atoms): 2,115 to 5,025 s each on 4 vCPUs (AMD EPYC, Intel Xeon).", "r²SCAN relaxation, 128 runs (164 atoms): 393 to 2,494 s each on 16 vCPUs (AMD EPYC, Intel Xeon).", "HSE06 single point, 4 runs (164 atoms): 397 to 763 s each on 16 vCPUs (AMD EPYC)."]}